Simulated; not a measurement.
{"formula": "Fr2TlF3", "space_group": "Cmcm", "property": "refractive index and optical absorption", "method": {"name": "r²SCAN by independent particles, moved to HSE06's gap, without excitons, local fields, phonons or spin–orbit coupling", "program": "dft", "known_error": "In our tests on 54 crystals with direct gaps over 1.2 eV, it missed the refractive index measured below the gap by 3% on average, while Abbe numbers were about a quarter too high, and absorption near the edge was often only half the measured."}, "notes": ["If p, d or f levels of Tl form a band edge, spin–orbit coupling mixes them, which can shrink the spread between polarisations.", "The onsets share the error of HSE06's gap. In our tests on ten halides of Tl or Pb, HSE06 without spin–orbit coupling missed the measured gap by 0.3 eV on average, either way.", "In our tests on five halides of Tl or Pb, HSE06's gap with the coupling was 0.4 to 1.0 eV narrower than the measured one.", "The remaining notes are on the crystal's structure and ground state.", "Nearly all the compounds of Fr from which the hull is built are copies of like elements' compounds, so a missing competing phase is likelier than usual.", "Without spin–orbit coupling, the gap in r²SCAN of a halide of Tl or Pb is typically about 10% too narrow.", "With spin–orbit coupling a gap in r²SCAN is usually too narrow, so it needn't be nearer the real one than the gap without."], "caution": "Some of these results are doubtful; see the notes after them.", "values": {"refractive_index_at_long_wavelengths": 1.75, "electronic_permittivity": 3.06, "refractive_index_at_589_nm": 1.79, "refractive_index_at_589_nm_by_polarisation": {"along a": 1.76, "along b": 1.8, "along c": 1.82}, "birefringence_at_long_wavelengths": 0.04, "birefringence_at_589_nm": 0.065, "abbe_number": 23, "onset_of_direct_absorption_at_1_per_μm_eV": 3.65, "onset_above_band_gap_eV": 0.08, "onset_of_direct_absorption_at_10_per_μm_eV": 4.52, "direct_absorption_at_589_nm_per_μm": 0, "efficiency_of_an_ideal_solar_cell_0.5_μm_thick_by_direct_absorption_percent": 0.7}, "structure": {"cell": {"a": 16.421, "b": 6.239, "c": 6.284}, "sites": [["Fr", "8g", 0.155, 0.2274, 0.25], ["Tl", "4c", 0, 0.7106, 0.25], ["F", "4a", 0, 0, 0], ["F", "8g", 0.1613, 0.7377, 0.25]], "relaxed_in": "r²SCAN", "starting_structure": "a guess, made by putting other elements into another crystal's structure, with its cell estimated from like compounds, by learned potentials and a fit to DFT's volumes"}, "ground_state": {"method": "r²SCAN", "program": "dft", "energy_above_hull_meV_per_atom": 0, "magnetic_order": "none"}, "notes_on_the_results": {"notes": ["Every transition is moved up by 0.50 eV, which makes the least direct gap 3.65 eV, as in HSE06. The band gap in HSE06 is 3.57 eV, and without phonons nothing is absorbed between the two.", "The transition across r²SCAN's least direct gap, at Γ, is allowed: its Kane energy 2|p|²/m is 2.72 eV, as a mean over polarisations (0.00 along a, 0.00 along b and 8.2 along c).", "Some polarisation reaches 1 per μm at 3.65 eV, and at 4.64 eV all of them do, a spread of 1.00 eV. By axis, it is first reached at 4.64 eV along a, 4.06 eV along b and 3.65 eV along c.", "Up to 11 eV, the mean ε₂, smoothed by 0.1 eV, has peaks of 1.9 at 4.8 eV and 2.9 at 6.7 eV.", "Spin–orbit coupling, which is left out, narrows the least direct gap by 0.16 eV, and may move the onsets by as much.", "The remaining notes are on the crystal's structure and ground state.", "The crystal's relaxation began in space group Cmc2_1 with 12 atoms in the primitive cell, and ended within 0.03 Å of the higher symmetry of space group Cmcm."]}, "run_times": {"this_property": ["HSE06 single point with band energies (12 atoms, 3×3×3 k-mesh, bands at 2 k-points): 21 s on 32 vCPUs (Intel Xeon).", "r²SCAN single point with independent-particle optics, 2 runs (12 atoms, 75 k-points): 58 s (1 k-point for the optics, 26 empty bands) and 14 min (58 empty bands, k·p interpolation between the k-points) on 4 vCPUs (Intel Xeon).", "Together these used 72 vCPU-minutes."]}}